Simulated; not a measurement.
{"formula": "CH3N4NaO2", "space_group": "P2_1/c", "property": "orbital make-up of the electronic states", "method": {"name": "r²SCAN+rVV10, with Löwdin's projections of the states", "program": "our DFT code", "known_error": "In our tests on 61 crystals, our DFT code and VASP agreed within 0.05 eV on a centre and 1 point on a share nine times in ten, but another choice of orbitals often changes a share by 10 to 60% of itself, and typically moves a centre by 0.1 eV, or by 0.3 for an early metal's d and 0.7 for a metal's p."}, "notes": ["Our DFT code projects the states on free atoms' orbitals, made orthogonal by Löwdin's method, and our own script averages over energy, so counts and shares are approximate.", "A shell's centre is the mean energy of the middle 80% of its filled states, over all its element's atoms, and its marks are the means around their 10% and 90% points. Its count includes its share of the bonds, so a formally empty shell has one too.", "Energies are from the valence-band top, and states are counted down to −12 eV. A shell may have gaps between its marks, so its centre is a mean and needn't be a level. Weight in a distant band can pull a mark far out, and the centre too.", "The shares of the highest filled and the lowest empty state are means over any states that are degenerate with them. Those within 0.3 eV can differ, since a flatter band nearby can outweigh that state.", "The rest of the states lies in shells that aren't named, such as most elements' outer s, or in no orbital, as between the atoms. Most metals' empty p shells aren't projected on, so their neighbours' counts and shares take in part of that weight.", "The remaining notes are on the crystal's structure and ground state.", "The gap in r²SCAN+rVV10 is typically 20 to 30% too narrow, by our tests."], "caution": "Some of these results are doubtful; see the notes after them.", "structure": {"cell": {"a": 3.433, "b": 15.153, "c": 8.569, "beta": 107.64}, "sites": [["Na", "4e", 0.1402, 0.0735, 0.3713], ["C", "4e", 0.0534, 0.6364, 0.8155], ["O", "4e", 0.2093, 0.581, 0.9263], ["O", "4e", 0.4753, 0.0487, 0.1744], ["N", "4e", 0.0975, 0.2364, 0.3163], ["N", "4e", 0.1268, 0.7251, 0.8225], ["N", "4e", 0.2243, 0.1224, 0.8333], ["N", "4e", 0.3043, 0.2013, 0.9068], ["H", "4e", 0.3264, 0.7392, 0.4176], ["H", "4e", 0.3611, 0.0718, 0.0644], ["H", "4e", 0.5333, 0.5137, 0.6586]], "relaxed_in": "r²SCAN+rVV10", "starting_structure": "a measured one from the Crystallography Open Database"}, "values": {"filled_shells": {"C 2p": {"electrons_per_atom": 1.9, "centre_eV": -6.57, "lower_mark_eV": -11.3, "upper_mark_eV": -2.6}, "O 2p": {"electrons_per_atom": 4.9, "centre_eV": -3.66, "lower_mark_eV": -7.4, "upper_mark_eV": -0.8}, "N 2p": {"electrons_per_atom": 3.4, "centre_eV": -4.92, "lower_mark_eV": -10.9, "upper_mark_eV": -1.0}, "H 1s": {"electrons_per_atom": 0.4, "centre_eV": -7.81, "lower_mark_eV": -10.9, "upper_mark_eV": -4.7}}, "shares_within_0.3_eV_of_the_valence_band_top_percent": {"N 2p": 59, "O 2p": 34, "C 2p": 5, "the rest": 1}, "shares_within_0.3_eV_of_the_conduction_band_bottom_percent": {"N 2p": 93, "C 2p": 1, "O 2p": 1, "the rest": 5}, "shares_of_the_highest_filled_state_percent": {"N 2p": 61, "O 2p": 33, "C 2p": 5, "the rest": 1}, "shares_of_the_lowest_empty_state_percent": {"N 2p": 93, "C 2p": 1, "the rest": 6}}, "ground_state": {"method": "r²SCAN+rVV10", "program": "our DFT code", "energy_above_hull_meV_per_atom": 175, "magnetic_order": "none"}, "notes_on_the_results": {"notes": ["What a shell has below the lowest energy that is counted, as in the 2s bands of N, O and F, is left out, so its count can be short. That limit may run through a band here, so the marks and centres of C 2p, N 2p and H 1s may depend on it.", "The remaining notes are on the crystal's structure and ground state.", "Its volume ends 5% smaller than in the measured structure from which it began."]}, "run_times": {"this_property": ["Our DFT code, r²SCAN+rVV10 single point with density of states (44 atoms, 72 k-points, 448-point k-mesh for the density of states): 64 s on 16 vCPUs (AMD EPYC)."]}}